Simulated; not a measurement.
{"formula": "Y2Ru5Al9", "space_group": "I4/mmm", "property": "electric field gradients and quadrupole couplings", "method": {"name": "r²SCAN", "program": "dft", "known_error": "In our tests on 74 crystals, 83 quadrupole couplings of various elements lay typically 10% from the measured ones, and within 25% four times in five, though small ones can be far off."}, "notes": ["The gradients are for atoms at rest. Vzz is the tensor's principal value of largest size. A coupling is the size of eQVzz/h, for the isotope's tabulated quadrupole moment Q (Stone, IAEA, INDC(NDS)-0833, 2021). A site's number counts its element's sites in the structure's order."], "caution": "Some of these results are doubtful; see the notes after them.", "values": {"sites": {"Y": {"Vzz_1e21_V_per_m2": 12.9, "asymmetry": 0.81}, "Ru1": {"Vzz_1e21_V_per_m2": 0.95, "asymmetry": 0.0, "isotope": "101Ru", "quadrupole_coupling_size_MHz": 10.5, "highest_NQR_line_MHz": 3.16}, "Ru2": {"Vzz_1e21_V_per_m2": -8.03, "asymmetry": 0.0, "isotope": "101Ru", "quadrupole_coupling_size_MHz": 89.3, "highest_NQR_line_MHz": 26.8}, "Ru3": {"Vzz_1e21_V_per_m2": -4.46, "asymmetry": 0.0, "isotope": "101Ru", "quadrupole_coupling_size_MHz": 49.6, "highest_NQR_line_MHz": 14.9}, "Al1": {"Vzz_1e21_V_per_m2": -5.25, "asymmetry": 0.0, "Vzz_axis": "along c (towards a neighbouring Ru)", "isotope": "27Al", "quadrupole_coupling_size_MHz": 18.6, "highest_NQR_line_MHz": 5.58}, "Al2": {"Vzz_1e21_V_per_m2": 2.18, "asymmetry": 0.34, "Vzz_axis": "at 51° to its shortest bond (to Ru)", "isotope": "27Al", "quadrupole_coupling_size_MHz": 7.72, "highest_NQR_line_MHz": 2.27}}}, "structure": {"cell": {"a": 6.148, "c": 13.316}, "sites": [["Y", "4c", 0, 0.5, 0], ["Ru", "2a", 0, 0, 0], ["Ru", "4d", 0, 0.5, 0.25], ["Ru", "4e", 0, 0, 0.3167], ["Al", "2b", 0, 0, 0.5], ["Al", "16m", 0.2108, 0.2108, 0.1511]], "relaxed_in": "r²SCAN", "starting_structure": "a calculated one, made by putting other elements into a structure from the Materials Project or the Crystallography Open Database and relaxing it with the learned potential PET-OMat"}, "ground_state": {"method": "r²SCAN", "program": "dft", "energy_above_hull_meV_per_atom": 4, "magnetic_order": "none"}, "notes_on_the_results": {"notes": ["By Löwdin's projections, Al1's p orbital along the axis of Vzz holds 0.77 electrons, and the two across it 0.59 each on average; Al2's p orbital along the axis of Vzz holds 0.69 electrons, and the two across it 0.77 each on average. These counts move charge from anions to cations, so they compare only between sites with like neighbours, and to about 0.03 electron. In our tests an imbalance of under 0.2 electron followed the gradient poorly.", "At Y, Ru1, Ru2 and Ru3, a coarser mesh of k-points may change the gradient by up to a quarter, or by 0.04 × 10²¹ V/m² where it is small.", "Where the asymmetry is near 1, Vzz's sign and axis say little."]}, "run_times": {"this_property": ["r²SCAN single point with electric field gradients (16 atoms, 864 k-points): 12 s on 16 vCPUs (AMD EPYC).", "r²SCAN single point with electric field gradients (16 atoms, 392 k-points): 22 s on 4 vCPUs (AMD EPYC).", "r²SCAN single point (16 atoms, 392 k-points): 32 s on 4 vCPUs (AMD EPYC).", "Together these used 6.8 vCPU-minutes."]}}